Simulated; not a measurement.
{"formula": "Tl2InCl5", "space_group": "C2/c", "property": "electric field gradients and quadrupole couplings", "method": {"name": "r²SCAN+rVV10", "program": "dft", "known_error": "In our tests on 74 crystals, 83 quadrupole couplings of various elements lay typically 10% from the measured ones, and within 25% four times in five, though small ones can be far off."}, "notes": ["The gradients are for atoms at rest. Vzz is the tensor's principal value of largest size. A coupling is the size of eQVzz/h, for the isotope's tabulated quadrupole moment Q (Stone, IAEA, INDC(NDS)-0833, 2021). A site's number counts its element's sites in the structure's order.", "Spin–orbit coupling is left out, which can move the gradients at and beside Tl and In. In our tests it moved some heavy elements' by next to nothing, and Bi's in Bi₂Se₃ by over half.", "We haven't compared a gradient at Tl with measurement, so the known error doesn't cover it.", "The remaining notes are on the crystal's structure and ground state.", "Without spin–orbit coupling, the gap in r²SCAN+rVV10 of a halide of Tl or Pb is typically about 10% too narrow."], "values": {"sites": {"Tl": {"Vzz_1e21_V_per_m2": -4.43, "asymmetry": 0.71}, "In": {"Vzz_1e21_V_per_m2": 11.5, "asymmetry": 0.29, "isotope": "115In", "quadrupole_coupling_size_MHz": 215, "highest_NQR_line_MHz": 35.5}, "Cl1": {"Vzz_1e21_V_per_m2": 10.8, "asymmetry": 0.45, "Vzz_axis": "along c", "isotope": "35Cl", "quadrupole_coupling_size_MHz": 21.4, "highest_NQR_line_MHz": 11.0}, "Cl2": {"Vzz_1e21_V_per_m2": 13.3, "asymmetry": 0.19, "Vzz_axis": "towards a neighbouring In", "isotope": "35Cl", "quadrupole_coupling_size_MHz": 26.3, "highest_NQR_line_MHz": 13.2}, "Cl3": {"Vzz_1e21_V_per_m2": 10.6, "asymmetry": 0.18, "Vzz_axis": "towards a neighbouring In", "isotope": "35Cl", "quadrupole_coupling_size_MHz": 20.9, "highest_NQR_line_MHz": 10.5}}}, "structure": {"cell": {"a": 16.104, "b": 6.86, "c": 9.667, "beta": 122.87}, "sites": [["Tl", "8f", 0.1709, 0.5232, 0.4901], ["In", "4a", 0, 0, 0], ["Cl", "4e", 0, 0.8424, 0.25], ["Cl", "8f", 0.0609, 0.3133, 0.1466], ["Cl", "8f", 0.1743, 0.1132, 0.6242]], "relaxed_in": "r²SCAN+rVV10", "starting_structure": "a calculated one from the Alexandria database"}, "ground_state": {"method": "r²SCAN+rVV10", "program": "dft", "energy_above_hull_meV_per_atom": 18, "magnetic_order": "none"}, "notes_on_the_results": {"notes": ["By Löwdin's projections, Cl1's p orbital along the axis of Vzz holds 1.68 electrons, and the two across it 1.87 each on average; Cl2's p orbital along the axis of Vzz holds 1.66 electrons, and the two across it 1.88 each on average; Cl3's p orbital along the axis of Vzz holds 1.68 electrons, and the two across it 1.87 each on average. These counts move charge from anions to cations, so they compare only between sites with like neighbours, and to about 0.03 electron. In our tests such counts followed large changes of a gradient, but not always those of about 10%."]}, "run_times": {"this_property": ["r²SCAN+rVV10 single point with electric field gradients (16 atoms, 96 k-points): 9 s on 16 vCPUs (AMD EPYC).", "r²SCAN+rVV10 single point (16 atoms, 96 k-points): 18 s on 16 vCPUs (Intel Xeon).", "Together these used 7.2 vCPU-minutes."]}}